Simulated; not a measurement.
{"material": "amorphous Hf₀.₉Si₀.₁O₂ on monolayer MoSe₂", "family": "amorphous insulators on monolayer channels", "design": {"channel": "MoSe2", "host": "Hf", "guest": "Si", "share": 0.1, "nitrogen": 0}, "what": "one periodic stack of amorphous Hf₀.₉Si₀.₁O₂ and monolayer MoSe₂, with two interfaces", "formula": "Hf36Mo12H8O84Se24Si4", "method": "A stack is periodic, with one perfect trigonal prismatic sheet of 12 formula units between the two faces of a film of the insulator. The film was melted and quenched alone by the learned potential PET-MAD, with every mass set to 25 u, and four hydrogens on each face, which extra anions balance (two H₂O in an oxide). Restraints kept it within 21 Å, the anions apart, and each hydrogen on an anion near its face. That potential, with D3's dispersion, laid the sheet on the film and set the stack's height. Then r²SCAN+rVV10 relaxed its atoms for up to about eight steps at Γ, and r²SCAN at one other k-point lined up the sheet and the film's middle by the potentials at their atoms. The insulator's edges are medians over 6 cells of the glass alone, which PET-MAD quenched and r²SCAN relaxed. They are from PBE0 with 1/ε∞ of exact exchange, in one snapshot of PET-MAD's zero-point and 300 K vibrations. The sheet is cut from the 2H crystal, as r²SCAN+rVV10 relaxes that. Its edges are the free sheet's in HSE06, each moved as spin–orbit coupling moves r²SCAN's. The code is our DFT code, but for the crystal, the spin–orbit shifts and the glass's ε∞, which are VASP's.", "check_against_measurements": {"summary": "This method failed its check, against 20 barriers for holes by photoemission on MoS₂ and WS₂ of one or more layers. A change of insulator was 1.31 eV off (root mean square), where 0.5 was allowed and predicting no change gives 1.28. The values were 1.0 eV off, and the worst, one each of TiO₂ and ZnO, 2.5 eV. Three changes of channel on silica were 0.95 eV off, against 0.57. Six conduction edges by internal photoemission were from 0.4 eV too low to 1.4 eV too high. These figures are from before hydrogen was tethered to the anions in the melt. The channel's gap, which the barrier for electrons subtracts, is unchecked, as are the density, the permittivity and the bonds.", "properties": {}}, "caveats": ["The barriers rest on the dipoles of the film's faces, which the potential and the assumed amount of hydrogen set, and the standard errors leave that out. The potential feels no long-range field, and nothing keeps a film unpolarised. So a stack's barriers are for the film's middle, between faces whose own can differ by 2 eV. An insulator that is grown on a sheet may meet it quite differently, and its screening of the sheet's gap isn't included.", "A stack has a gap if r²SCAN gives it over 0.3 eV at its one k-point. The others are averaged in, and the mean is unsound if they are the majority.", "By our own rule, a cell is partly crystallised if its cations' strongest Bragg peak is over half a perfect crystal's. Glassy ones have 0.15 to 0.4 of it, and some lie between.", "The hybrid's gaps of these glasses can miss those of real films by about 2 eV either way. Silica's is 9.9 eV against a measured 8.9 (Afanas'ev and Stesmans, 2000).", "The quick quench leaves defects in some films, such as molecules of water, or silicon with under four anions."], "this_stack": {"electron_barrier_ev": 1.697, "hole_barrier_ev": 2.985, "r2scan_gap_at_one_k_point_ev": 1.998}, "mean_of_all_stacks": {"electron_barrier_ev": 2.058, "hole_barrier_ev": 2.623, "percent_with_a_gap": 100.0}, "partly_crystallised": false, "strongest_bragg_peak_of_the_cations": 0.31, "closest_pair_across_without_hydrogen": {"atoms": "Se–O", "angstrom": 2.99}, "hydrogens_on_no_anion": 0, "oxygens_with_two_or_more_hydrogens": 0, "silicons_with_under_four_anions": 0, "quench_ps": 13.8, "structure_from_learned_potential": {"lattice_angstrom": [[11.46, 0.0, 0.0], [-5.73, 9.924, 0.0], [0.0, 0.0, 23.315]], "sites_fractional": [["Mo", 0.1606, 0.6807, 0.0755], ["Se", 0.8274, 0.3476, 0.0052], ["Se", 0.8284, 0.3477, 0.1474], ["Mo", 0.327, 0.0137, 0.0755], ["Se", 0.9925, 0.682, 0.0066], ["Se", 0.9949, 0.6817, 0.1473], ["Mo", 0.1612, 0.1816, 0.0746], ["Se", 0.8297, 0.8487, 0.0048], ["Se", 0.8265, 0.8465, 0.1463], ["Mo", 0.328, 0.5143, 0.075], ["Se", 0.994, 0.1811, 0.0039], ["Se", 0.9952, 0.1808, 0.1465], ["Mo", 0.4953, 0.8474, 0.0746], ["Se", 0.1606, 0.5135, 0.0045], ["Se", 0.161, 0.5145, 0.1458], ["Mo", 0.495, 0.348, 0.0756], ["Se", 0.1614, 0.0142, 0.0041], ["Se", 0.1616, 0.0172, 0.1458], ["Mo", 0.6613, 0.6808, 0.075], ["Se", 0.3291, 0.3482, 0.004], ["Se", 0.3277, 0.3474, 0.1457], ["Mo", 0.8283, 0.0144, 0.0756], ["Se", 0.495, 0.6806, 0.0037], ["Se", 0.4947, 0.681, 0.1455], ["Mo", 0.6621, 0.1804, 0.0765], ["Se", 0.3271, 0.8474, 0.0042], ["Se", 0.3287, 0.8467, 0.1455], ["Mo", 0.8271, 0.514, 0.0766], ["Se", 0.4958, 0.1803, 0.0057], ["Se", 0.4936, 0.1804, 0.1466], ["Mo", 0.9951, 0.8492, 0.0764], ["Se", 0.6615, 0.5136, 0.0044], ["Se", 0.6603, 0.5149, 0.1469], ["Mo", 0.9943, 0.3471, 0.0757], ["Se", 0.6623, 0.0154, 0.0045], ["Se", 0.6604, 0.0118, 0.1467], ["Hf", 0.0536, 0.1909, 0.6183], ["O", 0.7952, 0.9124, 0.5174], ["O", 0.6009, 0.1499, 0.6166], ["O", 0.15, 0.7442, 0.7961], ["Hf", 0.4486, 0.5555, 0.756], ["O", 0.8402, 0.6095, 0.7081], ["Hf", 0.0266, 0.1137, 0.7694], ["O", 0.142, 0.32, 0.353], ["O", 0.0371, 0.9902, 0.3562], ["Hf", 0.23, 0.7241, 0.7241], ["O", 0.4742, 0.036, 0.4465], ["Hf", 0.9253, 0.8027, 0.6708], ["O", 0.6961, 0.5926, 0.4062], ["O", 0.542, 0.885, 0.3244], ["O", 0.7744, 0.906, 0.3891], ["Si", 0.1747, 0.4173, 0.496], ["O", 0.5368, 0.737, 0.7816], ["O", 0.2964, 0.7151, 0.6347], ["O", 0.0596, 0.5703, 0.6839], ["O", 0.9801, 0.0935, 0.4572], ["Hf", 0.2892, 0.9433, 0.4859], ["Hf", 0.0677, 0.6308, 0.3887], ["O", 0.4262, 0.2633, 0.8818], ["O", 0.2182, 0.1465, 0.7832], ["O", 0.4446, 0.5326, 0.6711], ["O", 0.4303, 0.1494, 0.5376], ["O", 0.1829, 0.8995, 0.2567], ["O", 0.1196, 0.8697, 0.5369], ["O", 0.856, 0.3351, 0.6], ["Hf", 0.486, 0.2418, 0.6244], ["Hf", 0.5993, 0.563, 0.6098], ["Hf", 0.7655, 0.4745, 0.7695], ["O", 0.6524, 0.953, 0.6677], ["O", 0.6202, 0.2833, 0.8017], ["O", 0.4721, 0.2872, 0.4436], ["O", 0.7181, 0.7591, 0.8749], ["O", 0.7408, 0.4097, 0.5125], ["O", 0.5268, 0.4122, 0.3277], ["O", 0.1512, 0.3832, 0.6516], ["O", 0.9552, 0.4835, 0.7968], ["O", 0.798, 0.1575, 0.2731], ["O", 0.3367, 0.4067, 0.8106], ["O", 0.5137, 0.6846, 0.5824], ["Hf", 0.1404, 0.7514, 0.595], ["O", 0.9374, 0.2036, 0.7057], ["Si", 0.5553, 0.1233, 0.7848], ["O", 0.7741, 0.1984, 0.4888], ["O", 0.0574, 0.3226, 0.5416], ["Hf", 0.3102, 0.5517, 0.6222], ["O", 0.2568, 0.6725, 0.3566], ["Hf", 0.8787, 0.5008, 0.6395], ["O", 0.3059, 0.7665, 0.4647], ["O", 0.4367, 0.3734, 0.5775], ["O", 0.343, 0.8713, 0.5589], ["Hf", 0.7361, 0.9852, 0.3156], ["O", 0.9165, 0.8029, 0.4545], ["O", 0.6857, 0.6828, 0.3133], ["O", 0.6616, 0.4277, 0.6347], ["O", 0.4213, 0.8707, 0.7174], ["Hf", 0.1917, 0.954, 0.3365], ["Hf", 0.4171, 0.8731, 0.3855], ["O", 0.703, 0.6324, 0.5405], ["O", 0.3587, 0.0401, 0.6468], ["O", 0.9657, 0.4636, 0.3426], ["O", 0.7896, 0.1292, 0.3801], ["O", 0.2434, 0.3394, 0.4633], ["Hf", 0.3345, 0.2502, 0.5087], ["Hf", 0.4718, 0.9483, 0.6328], ["O", 0.4017, 0.2499, 0.6987], ["Hf", 0.4196, 0.2784, 0.7996], ["O", 0.8059, 0.9562, 0.7703], ["Hf", 0.7315, 0.8914, 0.5993], ["O", 0.3144, 0.5207, 0.2591], ["Hf", 0.4881, 0.2351, 0.3569], ["O", 0.0598, 0.6182, 0.8943], ["O", 0.4521, 0.5678, 0.3763], ["O", 0.1565, 0.1516, 0.5593], ["O", 0.9371, 0.6883, 0.6073], ["O", 0.9509, 0.5713, 0.4591], ["O", 0.6323, 0.2608, 0.29], ["O", 0.8833, 0.6484, 0.8244], ["O", 0.2945, 0.5455, 0.5326], ["O", 0.2123, 0.8596, 0.4055], ["O", 0.8536, 0.9126, 0.2798], ["Hf", 0.8626, 0.8392, 0.8199], ["O", 0.5622, 0.8652, 0.4482], ["Hf", 0.7951, 0.6046, 0.4766], ["O", 0.9986, 0.7381, 0.3466], ["Hf", 0.7709, 0.1829, 0.6594], ["Hf", 0.243, 0.0508, 0.7127], ["Si", 0.5832, 0.5604, 0.3536], ["O", 0.5767, 0.0179, 0.8228], ["O", 0.8257, 0.365, 0.7093], ["O", 0.2838, 0.1632, 0.352], ["Hf", 0.4484, 0.774, 0.5163], ["O", 0.3975, 0.0816, 0.7761], ["Hf", 0.6185, 0.926, 0.7578], ["O", 0.6321, 0.1173, 0.7271], ["Hf", 0.7698, 0.0224, 0.4555], ["Hf", 0.6083, 0.2253, 0.4785], ["O", 0.1118, 0.112, 0.6836], ["Hf", 0.8029, 0.2836, 0.3333], ["Hf", 0.0416, 0.4018, 0.733], ["O", 0.0424, 0.5623, 0.568], ["O", 0.0926, 0.4613, 0.4536], ["O", 0.9896, 0.0123, 0.8463], ["O", 0.4016, 0.0242, 0.3385], ["Hf", 0.2773, 0.5104, 0.3396], ["O", 0.1424, 0.8369, 0.6772], ["Hf", 0.0019, 0.9607, 0.5137], ["O", 0.2029, 0.0703, 0.4638], ["O", 0.8545, 0.101, 0.6042], ["O", 0.5805, 0.4813, 0.7723], ["O", 0.584, 0.9304, 0.5635], ["Hf", 0.857, 0.7987, 0.3602], ["O", 0.9407, 0.9313, 0.6033], ["O", 0.0881, 0.3054, 0.7925], ["O", 0.6717, 0.283, 0.3964], ["Si", 0.0188, 0.6306, 0.8291], ["O", 0.9937, 0.8969, 0.7467], ["O", 0.2565, 0.5626, 0.7397], ["O", 0.7257, 0.7417, 0.6545], ["Hf", 0.9258, 0.4014, 0.5144], ["Hf", 0.1329, 0.171, 0.3973], ["H", 0.9413, 0.9826, 0.2677], ["H", 0.2622, 0.9137, 0.2367], ["H", 0.6105, 0.2038, 0.2568], ["H", 0.3165, 0.4541, 0.2346], ["H", 0.4792, 0.2404, 0.9062], ["H", 0.2342, 0.3662, 0.8094], ["H", 0.1472, 0.6883, 0.9063], ["H", 0.6407, 0.7363, 0.898]]}, "structure_after_r2scan": {"lattice_angstrom": [[11.46, 0.0, 0.0], [-5.73, 9.924, 0.0], [0.0, 0.0, 23.315]], "sites_fractional": [["Mo", 0.1485, 0.6889, 0.0754], ["Se", 0.8168, 0.357, 0.0048], ["Se", 0.818, 0.3573, 0.1476], ["Mo", 0.3154, 0.0229, 0.0756], ["Se", 0.981, 0.691, 0.0055], ["Se", 0.9831, 0.6906, 0.1475], ["Mo", 0.1499, 0.1907, 0.0744], ["Se", 0.8183, 0.8582, 0.0044], ["Se", 0.8158, 0.8562, 0.1465], ["Mo", 0.3175, 0.5244, 0.0753], ["Se", 0.9828, 0.1904, 0.0036], ["Se", 0.9843, 0.1901, 0.1468], ["Mo", 0.4848, 0.8571, 0.0746], ["Se", 0.1502, 0.5224, 0.0045], ["Se", 0.1502, 0.5236, 0.1468], ["Mo", 0.4847, 0.3577, 0.0757], ["Se", 0.1498, 0.0233, 0.0035], ["Se", 0.1496, 0.0263, 0.1462], ["Mo", 0.6506, 0.6898, 0.075], ["Se", 0.3183, 0.3579, 0.0037], ["Se", 0.3166, 0.3563, 0.1457], ["Mo", 0.817, 0.0239, 0.0755], ["Se", 0.4843, 0.6902, 0.0034], ["Se", 0.485, 0.6913, 0.1462], ["Mo", 0.6515, 0.1895, 0.0765], ["Se", 0.3156, 0.8562, 0.004], ["Se", 0.3176, 0.8554, 0.1454], ["Mo", 0.816, 0.5233, 0.0762], ["Se", 0.4851, 0.1893, 0.0062], ["Se", 0.4828, 0.1894, 0.1471], ["Mo", 0.9838, 0.8581, 0.076], ["Se", 0.6506, 0.5228, 0.0039], ["Se", 0.6499, 0.5242, 0.1474], ["Mo", 0.9837, 0.3567, 0.0757], ["Se", 0.6516, 0.0247, 0.0039], ["Se", 0.6498, 0.0213, 0.1472], ["Hf", 0.0576, 0.1908, 0.6182], ["O", 0.798, 0.9084, 0.5172], ["O", 0.605, 0.1483, 0.615], ["O", 0.1527, 0.7421, 0.7954], ["Hf", 0.4507, 0.5539, 0.7564], ["O", 0.8438, 0.6078, 0.7075], ["Hf", 0.0301, 0.1124, 0.7686], ["O", 0.1441, 0.3157, 0.3532], ["O", 0.0403, 0.9873, 0.358], ["Hf", 0.2326, 0.7211, 0.7238], ["O", 0.4775, 0.0334, 0.4473], ["Hf", 0.9295, 0.7995, 0.6704], ["O", 0.6961, 0.5881, 0.4079], ["O", 0.5471, 0.8834, 0.3255], ["O", 0.7796, 0.9047, 0.3899], ["Si", 0.1791, 0.4153, 0.4955], ["O", 0.5407, 0.7357, 0.7812], ["O", 0.2997, 0.7115, 0.6344], ["O", 0.063, 0.5681, 0.6832], ["O", 0.984, 0.092, 0.4582], ["Hf", 0.2923, 0.9415, 0.4861], ["Hf", 0.0713, 0.6289, 0.3891], ["O", 0.4301, 0.2591, 0.8794], ["O", 0.2208, 0.144, 0.7824], ["O", 0.449, 0.5345, 0.6716], ["O", 0.4326, 0.1473, 0.5383], ["O", 0.1811, 0.9081, 0.2562], ["O", 0.1231, 0.867, 0.5371], ["O", 0.8615, 0.3326, 0.5996], ["Hf", 0.4894, 0.2395, 0.6246], ["Hf", 0.6029, 0.5606, 0.6109], ["Hf", 0.7684, 0.4727, 0.7687], ["O", 0.6573, 0.9516, 0.6673], ["O", 0.6228, 0.2813, 0.7987], ["O", 0.476, 0.2842, 0.4444], ["O", 0.7211, 0.7566, 0.8726], ["O", 0.7444, 0.4072, 0.5133], ["O", 0.5304, 0.41, 0.3288], ["O", 0.1573, 0.3826, 0.6515], ["O", 0.9594, 0.4822, 0.7963], ["O", 0.8021, 0.1548, 0.2738], ["O", 0.3389, 0.404, 0.8104], ["O", 0.5178, 0.6807, 0.5817], ["Hf", 0.1449, 0.7478, 0.5945], ["O", 0.9419, 0.2037, 0.7046], ["Si", 0.5576, 0.1208, 0.7834], ["O", 0.7779, 0.1963, 0.4887], ["O", 0.0624, 0.3212, 0.5414], ["Hf", 0.3153, 0.5498, 0.6211], ["O", 0.2604, 0.6719, 0.3571], ["Hf", 0.8818, 0.4978, 0.6387], ["O", 0.3086, 0.7636, 0.4655], ["O", 0.4393, 0.3718, 0.5785], ["O", 0.3475, 0.8705, 0.5592], ["Hf", 0.7407, 0.9824, 0.3156], ["O", 0.9203, 0.7997, 0.4553], ["O", 0.686, 0.6816, 0.3154], ["O", 0.665, 0.425, 0.6349], ["O", 0.4246, 0.8657, 0.7169], ["Hf", 0.1952, 0.9528, 0.3368], ["Hf", 0.4202, 0.8697, 0.3857], ["O", 0.708, 0.6296, 0.5419], ["O", 0.3631, 0.0382, 0.6474], ["O", 0.9702, 0.4607, 0.3436], ["O", 0.793, 0.1266, 0.3802], ["O", 0.2479, 0.3373, 0.4634], ["Hf", 0.3382, 0.2483, 0.5093], ["Hf", 0.4756, 0.9469, 0.6329], ["O", 0.4063, 0.2483, 0.6993], ["Hf", 0.4225, 0.2769, 0.7985], ["O", 0.8106, 0.9534, 0.7684], ["Hf", 0.7356, 0.8884, 0.5991], ["O", 0.3201, 0.5214, 0.2612], ["Hf", 0.4915, 0.2325, 0.3573], ["O", 0.0596, 0.6192, 0.8945], ["O", 0.4509, 0.5617, 0.3779], ["O", 0.161, 0.1502, 0.5598], ["O", 0.9425, 0.6862, 0.6072], ["O", 0.9532, 0.5675, 0.459], ["O", 0.6335, 0.2558, 0.2907], ["O", 0.8861, 0.6465, 0.8231], ["O", 0.2986, 0.5439, 0.5318], ["O", 0.2141, 0.8572, 0.4064], ["O", 0.8588, 0.9085, 0.2812], ["Hf", 0.8679, 0.8381, 0.819], ["O", 0.5659, 0.8637, 0.4483], ["Hf", 0.7983, 0.6022, 0.4772], ["O", 0.0016, 0.7352, 0.3471], ["Hf", 0.7745, 0.1813, 0.6584], ["Hf", 0.2453, 0.0469, 0.7132], ["Si", 0.5838, 0.5574, 0.3551], ["O", 0.5838, 0.0184, 0.8214], ["O", 0.8278, 0.3627, 0.7086], ["O", 0.2876, 0.161, 0.3534], ["Hf", 0.4526, 0.7719, 0.516], ["O", 0.3991, 0.077, 0.7759], ["Hf", 0.6224, 0.9236, 0.7569], ["O", 0.631, 0.1131, 0.7248], ["Hf", 0.7749, 0.0206, 0.4555], ["Hf", 0.6115, 0.2225, 0.4792], ["O", 0.1158, 0.1107, 0.6831], ["Hf", 0.8061, 0.2806, 0.3334], ["Hf", 0.0459, 0.4004, 0.7331], ["O", 0.0446, 0.5594, 0.567], ["O", 0.0968, 0.4589, 0.4529], ["O", 0.9932, 0.0109, 0.8455], ["O", 0.4034, 0.0199, 0.3396], ["Hf", 0.2772, 0.5071, 0.3405], ["O", 0.1468, 0.8339, 0.6766], ["Hf", 0.0057, 0.9583, 0.5141], ["O", 0.2068, 0.0691, 0.4646], ["O", 0.8585, 0.0977, 0.604], ["O", 0.5835, 0.4809, 0.7713], ["O", 0.5874, 0.9269, 0.5639], ["Hf", 0.8604, 0.7956, 0.361], ["O", 0.9445, 0.9275, 0.6031], ["O", 0.0909, 0.3033, 0.7922], ["O", 0.6748, 0.2791, 0.3971], ["Si", 0.0214, 0.6291, 0.8288], ["O", 0.001, 0.8959, 0.746], ["O", 0.2587, 0.5603, 0.7407], ["O", 0.7301, 0.7395, 0.6548], ["Hf", 0.9291, 0.3984, 0.5135], ["Hf", 0.1364, 0.1681, 0.3977], ["H", 0.9472, 0.9761, 0.2683], ["H", 0.2359, 0.8868, 0.2319], ["H", 0.6081, 0.1991, 0.2572], ["H", 0.325, 0.4602, 0.2342], ["H", 0.4584, 0.2266, 0.9115], ["H", 0.2365, 0.3631, 0.81], ["H", 0.1485, 0.6843, 0.9074], ["H", 0.6416, 0.7313, 0.8946]]}, "definitions": "The barrier for holes is the channel's valence edge less the insulator's, and that for electrons is the insulator's conduction edge less the channel's. By our own rule, the glass's valence edge passes over one filled level for every 20 anions, which in oxides usually puts it 0.2 to 0.7 eV under the highest, and with nitrogen can put it further. Its conduction edge passes over up to as many empty levels that are spread over fewer than ten atoms.", "run_times": ["r²SCAN and HSE06 on the channel in our DFT code, 2 runs (3 to 12 atoms): 10 to 58 s each on 16 vCPUs (AMD EPYC).", "melt, quench and vibrations of the glass with PET-MAD, 6 runs (99 atoms): 1,576 to 2,757 s each on 4 vCPUs (AMD EPYC).", "r²SCAN relaxation of the glass in our DFT code, 6 runs (99 atoms): 158 to 299 s each on 16 vCPUs (AMD EPYC, Intel Xeon).", "levels of the glass in our DFT code, once with HSE06 and twice with dielectric-dependent PBE0, 6 runs (99 atoms): 419 to 753 s each on 16 vCPUs (AMD EPYC, Intel Xeon).", "melt and quench of the film with PET-MAD, 16 runs (132 atoms): 830 to 1,833 s each on 4 vCPUs (AMD EPYC, Intel Xeon).", "relaxation of the sheet on the film with PET-MAD and D3, 16 runs (168 atoms): 547 to 897 s each on 4 vCPUs (AMD EPYC).", "r²SCAN+rVV10 relaxation of the stack in our DFT code, 16 runs (168 atoms): 97 to 411 s each on 16 vCPUs (AMD EPYC, Intel Xeon)."]}